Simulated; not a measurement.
{"material": "amorphous Y₈₆La₈Al₆ oxide", "nominal_atomic_percent": {"Al": 2.4, "La": 3.2, "O": 60.0, "Y": 34.4}, "how_its_cells_were_made": "The learned potential PET-MAD-S 1.6 cooled 6 melts of about 100 atoms (starting temperature 3600 to 4100 K) at 79 to 760 K/ps, with its pressure corrected to DFT's, to 45% of their starting temperature, and then to 300 K in a few ps. VASP, in r²SCAN+rVV10 without spin, then relaxed each glass's atoms and volume at 0 K. Springs kept the hot anions from pairing. So fast a quench leaves more disorder than a real glass has, and the composition may really crystallise or unmix.", "remarks": ["Some of these results are doubtful; see the notes after them."], "cell": "Number 4 of 5. One cell's values scatter about the glass's.", "atoms_in_the_cell": {"Al": 3, "La": 3, "O": 60, "Y": 34}, "structure": {"method": "A learned potential's quench, last relaxed in r²SCAN+rVV10 by our DFT code.", "cubic_cell_side_angstrom": 11.213, "positions_angstrom": {"Al": [[3.74, 2.58, 10.35], [10.1, 5.92, 4.43], [5.99, 3.03, 8.78]], "La": [[1.68, 7.69, 3.36], [11.09, 6.28, 0.13], [6.15, 11.21, 10.66]], "O": [[5.24, 4.65, 2.69], [9.58, 9.66, 6.95], [6.95, 1.44, 5.14], [2.44, 5.59, 7.52], [6.9, 10.11, 6.84], [9.75, 2.91, 0.14], [5.89, 7.39, 4.85], [10.33, 4.14, 4.38], [5.0, 10.79, 8.58], [0.46, 3.08, 2.1], [5.33, 2.57, 7.08], [3.82, 7.64, 2.25], [9.26, 4.3, 7.21], [11.11, 8.55, 10.4], [0.35, 6.43, 5.27], [2.31, 1.63, 3.69], [9.62, 1.29, 6.39], [7.39, 1.85, 8.77], [7.57, 1.2, 0.93], [5.13, 10.16, 1.4], [8.57, 6.4, 5.19], [4.71, 10.72, 4.35], [1.92, 5.47, 2.91], [2.5, 9.65, 10.68], [3.71, 0.89, 11.04], [5.3, 1.82, 2.6], [4.95, 6.16, 11.15], [1.26, 10.11, 7.93], [7.73, 4.87, 1.13], [1.01, 3.14, 6.45], [6.19, 8.62, 10.35], [7.68, 9.86, 3.78], [11.18, 4.48, 9.52], [3.79, 8.08, 8.99], [9.58, 6.07, 2.73], [2.22, 2.06, 9.18], [3.07, 0.84, 6.72], [0.55, 0.77, 0.48], [4.23, 3.73, 9.02], [0.44, 11.0, 5.24], [2.2, 6.65, 10.8], [7.72, 7.6, 7.76], [10.28, 1.41, 9.06], [0.09, 7.96, 1.79], [5.57, 2.46, 10.5], [8.51, 10.38, 9.87], [10.06, 8.71, 4.46], [1.94, 10.31, 2.65], [7.61, 3.24, 3.19], [9.97, 10.45, 1.73], [9.07, 6.79, 10.44], [5.2, 6.38, 7.51], [2.9, 3.61, 0.29], [2.52, 8.48, 5.46], [6.78, 4.45, 5.33], [9.53, 1.43, 3.51], [11.12, 7.34, 7.94], [3.52, 4.27, 5.22], [7.12, 7.6, 2.06], [7.03, 4.49, 9.05]], "Y": [[9.21, 8.5, 2.46], [7.09, 6.62, 0.02], [0.44, 1.13, 7.25], [5.75, 8.62, 8.25], [5.54, 8.87, 3.24], [9.08, 3.46, 9.26], [0.38, 0.97, 2.72], [7.94, 8.45, 5.71], [0.81, 2.81, 10.9], [9.39, 8.42, 9.03], [6.36, 3.24, 1.2], [7.3, 5.55, 7.12], [8.51, 0.23, 7.95], [0.27, 8.67, 6.22], [0.76, 9.77, 0.75], [4.17, 8.37, 0.12], [5.42, 0.45, 6.44], [8.65, 2.99, 5.34], [7.13, 5.73, 3.41], [3.14, 3.15, 7.19], [9.55, 10.92, 4.88], [5.34, 3.18, 4.45], [2.6, 10.82, 4.94], [7.22, 0.77, 3.07], [3.67, 0.52, 2.0], [3.82, 5.83, 9.26], [1.43, 3.74, 4.14], [3.55, 5.4, 1.5], [3.84, 6.42, 5.89], [1.62, 8.2, 9.12], [0.21, 5.15, 7.35], [9.52, 3.73, 2.2], [2.92, 11.15, 9.07], [9.52, 0.66, 11.2]]}}, "density": {"method": "The volume that VASP's r²SCAN+rVV10 gave after the learned potential's quench.", "known_error": "It was 4% from the measured density (root mean square) in 45 oxide glasses and dense films.", "g_per_cm3": 5.28}, "thermal_conductivity": {"method": "Calculated by the harmonic theory of Allen and Feldman, in r²SCAN+rVV10 without spin, by our plane-wave PAW DFT code. That relaxed the cell's atoms again at its volume, to 0.003 eV/Å, and found its force constants by perturbation theory, at 500 eV and Γ. They were interpolated to 4×4×4 wavevectors, with the long-ranged forces of the Born charges. A mode's diffusivity sums its couplings to the others by the heat flux, and we gave that sum's delta function a Gaussian's standard deviation of 1 meV, which is four spacings of the lower half of the modes. The modes have Bose–Einstein statistics, and the structure is frozen at every temperature. Anharmonicity, the long free paths of sound waves, any electrons' heat and a film's interfaces are left out.", "known_error": "It usually reads low, and it failed its check on films. For about 55 bulk oxide glasses at room temperature, it gave a median 0.8 of the measured value, and 0.65 to 1.1 for eight in ten. About a quarter of those were measured as diffusivities, which we multiplied by our own heat capacities. For 19 oxide and nitride films the median was 0.8 too, but that range was 0.5 to 1.6, and it predicted the changes between one laboratory's films no better than assuming none. In–Zn and In–Ga–Zn oxides read 0.45 to 0.75, and no oxide of Hf or Zr could be checked. Other temperatures are nearly unchecked, and the cold values can be much lower still, as Si₃N₄'s was at 100 K.", "cautions": ["Some of these results are doubtful; see the notes after them."], "at_300_k_w_per_m_k": 0.939, "along_x_y_and_z_at_300_k_w_per_m_k": [0.952, 0.916, 0.95], "by_temperature_w_per_m_k": {"100 K": 0.502, "150 K": 0.687, "200 K": 0.808, "250 K": 0.887, "300 K": 0.939, "400 K": 1.0, "500 K": 1.03, "600 K": 1.05}, "notes_on_the_results": {"cautions": ["In this cell, the Bragg reflections are near or over our limit for a glass, so there may be some crystalline order."]}}, "dielectric_response": {"method": "Perturbation theory in r²SCAN+rVV10 by our DFT code, on a shifted 2×2×2 mesh, with the ions' part from the harmonic modes at Γ. One soft mode can dominate that part in a cell.", "known_error": "These weren't themselves checked against measurements. In 356 oxide cells both constants were a median 2% above those of a method in VASP, whose static constant erred by about 25% against measured oxides. That one was 1.6 to 1.8 times too high for five of nine films with much La or Zr, and only 0.4 to 0.6 of the four highest measured constants, those of Nb₂O₅, SrTa₂O₆, LaLuO₃ and a bismuth borate.", "electronic_dielectric_constant": 3.99, "static_dielectric_constant": 18.8, "mean_born_charges_e": {"Al": 2.75, "La": 4.05, "O": -2.44, "Y": 3.7}}, "notes_on_the_results": {"remarks": ["2 of the 6 melts showed Bragg peaks at first, and ended amorphous only when cooled again, faster.", "1 of the 6 melts ended with crystallites or stacked layers, and is left out."]}, "run_times": ["r²SCAN+rVV10 relaxation, perturbation theory with a field and Allen–Feldman sums in our DFT code (100 atoms): 606 s on 16 vCPUs (AMD EPYC)."]}